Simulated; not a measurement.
{"material": "ZrO2 with Pr on 12.5% of the cation sites and compensating vacancies on 3.12% of the O sites, stress-free", "series": ["ZrO2 with 4 X on cation sites and 2 anion vacancies, in a cell of 32 formula units, stress-free: the element X changes", "Fluorite oxides with 4 Pr on cation sites and 2 anion vacancies, in a cell of 32 formula units, stress-free: the host changes", "ZrO2 with 2n Pr on cation sites and n anion vacancies, in a cell of 32 formula units, stress-free: the number n changes"], "method": "Plane-wave PAW DFT in our DFT code, with static nuclei, in a neutral periodic cell of 32 formula units, Zr28Pr4O62. Structures were searched with the learned potential PET-MAD, which also proposed the steps, and relaxed on r²SCAN+rVV10's forces at the k-point (¼, ¼, ¼). Values in r²SCAN, PBEsol and LDA are each relaxed again in that functional, on its own lattice, and HSE06's are single points on the r²SCAN+rVV10 structures. Energies, gaps and charges are taken on four k-points that include Γ, after a search for lower electronic states, which also tries spin in the main method, and in the others if the gap is narrow. A gap is between the last filled and the first empty level there, a defect's included. The smooth cutoff is centred at 570 eV, or 510 eV in HSE06. The cell's edges are free and its angles held. The polar phase's long axis is a, its polar and spacer layers alternate along b, and its polar axis is c. Space groups are those of the pure oxides. The starting state was tested for a plateau by relaxing its atoms further, towards 0.001 eV/Å, and then its cell if they moved, and any fall of over 0.5 meV per formula unit was kept. The reversed states and any minimum on a route weren't tested so. The cations are in one fixed quasi-random arrangement. The 4f shell of Pr is held in the core. Coordinations are Hoppe's effective ones, with their weighted bond lengths. The dopants' and vacancies' sites aren't searched again in the reversed state, so it can differ in energy. Uniform reversal is a climbing elastic band on which the rows of anions along c are held in step, as is the ions' net shift along a and b. The atoms are otherwise free. A barrier is its top over the starting state. That top wasn't tested for a second unstable direction, so a lower way may lie beside it. The polarisation is half the charge that a reversal moves along c, by Berry phases. Those phases, and the images' and the reversed state's energies, are at (¼, ¼, ¼). The steepest slope is the field along c at which the band's own path would run downhill throughout. Nothing is relaxed in a field, so it only estimates the intrinsic coercive field. Real films switch by nuclei and moving walls, at lower fields.", "known_errors": ["The checks against measurements give mean differences, for r²SCAN+rVV10 unless another method is named. Our marks were set beforehand. A value's is in brackets, and changes between compositions or stresses have to be within 50% of their size, with 80% going the right way.", "The polarisation by the tetragonal route, against spontaneous ones inferred from Y-doped HfO2 films: 12% off on 3 values (mark 20%). This met our marks.", "That polarisation, against √3 times the remanent one of (111) HfO2 films with Ce, Y or Zr: 2.1 times as large on 5 values (mark 20%); the changes are 46% off; 2 of 2 go the right way. This missed our marks. A remanent value counts only the part of a film that is polar and switches.", "The steepest slope of a uniform reversal's energy against its polarisation, on the route where it's least, against the coercive fields along c of (111) HfO2 films with Ce, Y or Zr: 7.7 times as large on 5 values (mark 50%). This missed our marks. Films switch by nuclei and moving walls.", "Barriers have no measured values. Other dopants weren't checked, nor the effects of vacancies or strain.", "VASP's r²SCAN+rVV10 differs by 4% on 22 barriers (of 74 meV per formula unit on average).", "In undoped crystals, on 24 barriers (of 106 meV per formula unit on average), the differences from the RPA are 5% for r²SCAN+rVV10, 7% for r²SCAN, 5% for PBEsol, 9% for LDA and 12% for HSE06.", "The free path is searched twice, the second time harder, and the lower sound one is kept. ", "Our DFT code warns that the Berry phases' mesh is coarse, but 2×2×4 k-points changed 15 polarisations by 0.3% at most.", "Another quasi-random arrangement of the dopants changed 48 uniform barriers by 11% on average, and 37 meV per formula unit at most."], "doubts": ["Some of these results are doubtful; see the notes after them."], "starting_state": {"r²SCAN+rVV10": {"a_b_c_A": [5.262, 5.135, 5.181], "volume_per_cation_site_A3": 35.0, "by_element": {"Pr": {"coordination": 7.3, "bond_A": 2.401, "bader_charge_e": 2.22}, "Zr": {"coordination": 6.5, "bond_A": 2.145, "bader_charge_e": 2.68}, "O": {"coordination": 3.3, "bond_A": 2.161, "bader_charge_e": -1.35}}, "mean_anion_shifts_from_fluorite_A": {"tetragonal_along_a": 0.258, "polar_along_c": 0.176, "antipolar_along_c": 0.161}}, "gap_eV": {"r²SCAN+rVV10": 4.08, "HSE06": 5.19}}, "uniform_reversal": {"by the tetragonal structure": {"motion": "The threefold oxygens go back through their fluorite sites, and the same layers end polar.", "no_band_to_a_reversed_state": "In r²SCAN+rVV10 the reversed state relaxed to a structure nearer to the tetragonal phase. It ended 0.25 Å rms from the pure tetragonal phase, with 1 atom over 0.7 Å from its sites, and 18% of the way to the polar phase.", "r²SCAN+rVV10": {"tetragonal_minimum": "a distorted one, in which only 67% of the Hf and Zr that could have eight bonds keep them", "anions'_mean_travel_against_the_cations_A": 0.13, "effective_charge_of_an_anion_over_that_travel_e": -1.99, "images": {"charge_switched_uC_per_cm2": [0.0, 3.4, 8.1, 11.6, 16.1, 20.2, 23.1], "energy_meV_per_formula_unit": [0.0, 2.7, 6.0, 4.1, -3.5, -13.8, -18.5], "largest_force_left_eV_per_A": 0.07}}, "top": {"r²SCAN+rVV10": {"a_b_c_A": [5.239, 5.144, 5.182], "volume_per_cation_site_A3": 34.91, "by_element": {"Pr": {"coordination": 7.5, "bond_A": 2.403, "bader_charge_e": 2.23}, "Zr": {"coordination": 6.4, "bond_A": 2.144, "bader_charge_e": 2.68}, "O": {"coordination": 3.3, "bond_A": 2.162, "bader_charge_e": -1.36}}, "mean_anion_shifts_from_fluorite_A": {"tetragonal_along_a": 0.224, "polar_along_c": 0.124, "antipolar_along_c": 0.094}}, "gap_eV": {"r²SCAN+rVV10": 4.2, "HSE06": 5.29}}}, "with the layers changing roles": {"motion": "The spacer layers turn polar as the polar ones turn into spacers. Halfway is the Pbcn structure, or the tetragonal one where the antipolar shift vanishes.", "no_band_to_a_reversed_state": "In r²SCAN+rVV10 the reversed state relaxed to a structure nearer to the tetragonal phase. It ended 0.25 Å rms from the pure tetragonal phase, with 1 atom over 0.7 Å from its sites, and 18% of the way to the polar phase."}, "across the cation planes": {"motion": "The threefold oxygens go on through a plane of cations, by the Pbcm structure. That moves charge the opposite way to the other two routes.", "no_band_to_a_reversed_state": "In r²SCAN+rVV10 the reversed state relaxed to a structure nearer to the tetragonal phase. It ended 0.41 Å rms from the pure tetragonal phase, with 5 atoms over 0.7 Å from its sites, and 27% of the way to the antipolar phase."}}, "notes_on_the_results": {"doubts": ["The cell that is listed as the polar phase is strongly distorted, and lies 41% of the way to the tetragonal phase. The other energies count from it.", "In LDA, the polar phase relaxed to a structure nearer to the cubic phase. It ended 0.23 Å rms from the pure cubic phase, with 0 atoms over 0.7 Å from its sites, and 14% of the way to the polar phase."]}, "run_times": ["tighter r²SCAN+rVV10 relaxations of the phases in our DFT code, 12 runs (94 atoms): 70 to 100 s each on 8 vCPUs (AMD EPYC 9755).", "one route's r²SCAN+rVV10 relaxations and elastic bands in our DFT code, with starts and steps from PET-MAD, 3 runs (94 atoms): 442 to 1,525 s each on 8 vCPUs (AMD EPYC 9755).", "r²SCAN+rVV10 single points in our DFT code, with a search for lower electronic states and Bader charges (94 atoms): 1,108 s on 8 vCPUs (AMD EPYC 9755).", "the phases, bands and saddle relaxed again in r²SCAN, in our DFT code, with steps from PET-MAD (94 atoms): 349 s on 8 vCPUs (AMD EPYC 9755).", "tighter r²SCAN relaxations of the phases in our DFT code (94 atoms): 200 s on 8 vCPUs (AMD EPYC 9755).", "r²SCAN single points in our DFT code, with a search for lower electronic states (94 atoms): 296 s on 8 vCPUs (AMD EPYC 9755).", "the phases, bands and saddle relaxed again in PBEsol, in our DFT code, with steps from PET-MAD (94 atoms): 254 s on 8 vCPUs (AMD EPYC 9755).", "tighter PBEsol relaxations of the phases in our DFT code (94 atoms): 189 s on 8 vCPUs (AMD EPYC 9755).", "PBEsol single points in our DFT code, with a search for lower electronic states (94 atoms): 222 s on 8 vCPUs (AMD EPYC 9755).", "the phases, bands and saddle relaxed again in LDA, in our DFT code, with steps from PET-MAD (94 atoms): 351 s on 8 vCPUs (AMD EPYC 9755).", "tighter LDA relaxations of the phases in our DFT code (94 atoms): 101 s on 8 vCPUs (AMD EPYC 9755).", "LDA single points in our DFT code, with a search for lower electronic states (94 atoms): 118 s on 8 vCPUs (AMD EPYC 9755).", "HSE06 single points in our DFT code, with a search for lower electronic states (94 atoms): 39 s on one H100.", "r²SCAN+rVV10 single points in our DFT code, with a search for lower electronic states and Berry phases (94 atoms): 355 s on 8 vCPUs (AMD EPYC 9755).", "r²SCAN+rVV10 single points in our DFT code, with a search for lower electronic states, 2 runs (94 atoms): 212 to 264 s each on 8 vCPUs (AMD EPYC 9755)."]}